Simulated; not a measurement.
{"formula": "ScNbO4", "space_group": "I4_1/a", "property": "spin–orbit splittings at the band edges", "method": {"name": "r²SCAN with spin–orbit coupling", "program": "dft", "known_error": "In our tests on 11 semiconductors with no atom heavier than tellurium, r²SCAN's split-off energies were typically 5% under the measured ones (in Carrier and Wei, arXiv:cond-mat/0403409), while its gaps are usually too narrow, and its spin splittings have had only one test against measurement (Sakano et al., arXiv:1205.3005)."}, "notes": ["The bands, and so the gap, were made self-consistent with spin–orbit coupling, with no atom moved.", "The crystal has an inversion, which with time reversal keeps every level twofold, so no band's spins are split.", "Coordinates of k are in the reciprocal axes of the conventional cell.", "The remaining notes are on the crystal's structure and ground state.", "In a wide-gap oxide of Ti, V, Nb, Ta, Mo or W, the gap in r²SCAN is typically 0 to 15% below the measured edge of absorption, by our tests."], "structure": {"origin_choice": 2, "cell": {"a": 4.997, "c": 10.503}, "sites": [["Sc", "4a", 0, 0.25, 0.125], ["Nb", "4b", 0, 0.25, 0.625], ["O", "16f", 0.2002, 0.0056, 0.2838]], "relaxed_in": "r²SCAN", "starting_structure": "a guess, made by putting other elements into another crystal's structure, and relaxing or resizing it with learned potentials"}, "values": {"r²SCAN_gap_without_the_coupling_eV": 3.84, "r²SCAN_gap_with_the_coupling_eV": 3.84, "valence_top_at": "zone-boundary point k = (0, 0, 1)", "conduction_bottom_at": "near k = (0.55, 0.44, 0.02)", "valence_spin_splitting_meV": 0, "valence_spin_splitting_coefficient_α_eV_Å": 0, "conduction_spin_splitting_meV": 0, "conduction_spin_splitting_coefficient_α_eV_Å": 0}, "measured": ["Measured on ScNbO4 (monoclinic wolframite-type, P2/c): band gap 4.8 eV (powder, UV-vis diffuse reflectance).", "Measured on ScNbO4 (P2/c): optical gap 4.8 eV (from a fit with excitons, not a Tauc plot, at room temperature, by diffuse reflectance, on a powder)."], "ground_state": {"method": "r²SCAN", "program": "dft", "energy_above_hull_meV_per_atom": 30, "magnetic_order": "none"}, "notes_on_the_results": {"notes": ["Without the coupling, neither edge is a threefold level that lies clear of the other bands, so no split-off energy is given.", "The remaining notes are on the crystal's structure and ground state.", "The crystal lies 30 meV per atom above another structure of this formula, one from the Materials Project in space group P2/c."]}, "run_times": {"this_property": ["r²SCAN+SOC single point with band energies (12 atoms, 75 k-points, with a search for the band edges over many further k-points): 12 s on 16 vCPUs (AMD EPYC)."]}}